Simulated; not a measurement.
{"material": "amorphous Si₀.₇Hf₀.₃O₂ on monolayer WSe₂", "family": "amorphous insulators on monolayer channels", "design": {"channel": "WSe2", "host": "Si", "guest": "Hf", "share": 0.3, "nitrogen": 0}, "what": "one periodic stack of amorphous Si₀.₇Hf₀.₃O₂ and monolayer WSe₂, with two interfaces", "formula": "Hf13W12H8O90Se24Si30", "method": "A stack is periodic, with one perfect trigonal prismatic sheet of 12 formula units between the two faces of a film of the insulator. The film was melted and quenched alone by the learned potential PET-MAD, with every mass set to 25 u, and four hydrogens on each face, which extra anions balance (two H₂O in an oxide). Restraints kept it within 21 Å, the anions apart, and each hydrogen on an anion near its face. That potential, with D3's dispersion, laid the sheet on the film and set the stack's height. Then r²SCAN+rVV10 relaxed its atoms for up to about eight steps at Γ, and r²SCAN at one other k-point lined up the sheet and the film's middle by the potentials at their atoms. The insulator's edges are medians over 6 cells of the glass alone, which PET-MAD quenched and r²SCAN relaxed. They are from PBE0 with 1/ε∞ of exact exchange, in one snapshot of PET-MAD's zero-point and 300 K vibrations. The sheet is cut from the 2H crystal, as r²SCAN+rVV10 relaxes that. Its edges are the free sheet's in HSE06, each moved as spin–orbit coupling moves r²SCAN's. The code is our DFT code, but for the crystal, the spin–orbit shifts and the glass's ε∞, which are VASP's.", "check_against_measurements": {"summary": "This method failed its check, against 20 barriers for holes by photoemission on MoS₂ and WS₂ of one or more layers. A change of insulator was 1.31 eV off (root mean square), where 0.5 was allowed and predicting no change gives 1.28. The values were 1.0 eV off, and the worst, one each of TiO₂ and ZnO, 2.5 eV. Three changes of channel on silica were 0.95 eV off, against 0.57. Six conduction edges by internal photoemission were from 0.4 eV too low to 1.4 eV too high. These figures are from before hydrogen was tethered to the anions in the melt. The channel's gap, which the barrier for electrons subtracts, is unchecked, as are the density, the permittivity and the bonds.", "properties": {}}, "caveats": ["The barriers rest on the dipoles of the film's faces, which the potential and the assumed amount of hydrogen set, and the standard errors leave that out. The potential feels no long-range field, and nothing keeps a film unpolarised. So a stack's barriers are for the film's middle, between faces whose own can differ by 2 eV. An insulator that is grown on a sheet may meet it quite differently, and its screening of the sheet's gap isn't included.", "A stack has a gap if r²SCAN gives it over 0.3 eV at its one k-point. The others are averaged in, and the mean is unsound if they are the majority.", "By our own rule, a cell is partly crystallised if its cations' strongest Bragg peak is over half a perfect crystal's. Glassy ones have 0.15 to 0.4 of it, and some lie between.", "The hybrid's gaps of these glasses can miss those of real films by about 2 eV either way. Silica's is 9.9 eV against a measured 8.9 (Afanas'ev and Stesmans, 2000).", "The quick quench leaves defects in some films, such as molecules of water, or silicon with under four anions."], "against_photoemission": "This very pair wasn't compared. In the check's SiO₂ on multilayer WSe₂, the insulator's conduction edge over the channel's valence edge is 0.41 eV below one group's measured value. This design may miss by another amount.", "this_stack": {"electron_barrier_ev": 2.638, "hole_barrier_ev": 4.045, "r2scan_gap_at_one_k_point_ev": 2.299}, "mean_of_all_stacks": {"electron_barrier_ev": 1.979, "hole_barrier_ev": 4.705, "percent_with_a_gap": 100.0}, "partly_crystallised": false, "strongest_bragg_peak_of_the_cations": 0.309, "closest_pair_across_without_hydrogen": {"atoms": "Se–O", "angstrom": 2.99}, "hydrogens_on_no_anion": 0, "oxygens_with_two_or_more_hydrogens": 0, "silicons_with_under_four_anions": 0, "quench_ps": 13.8, "structure_from_learned_potential": {"lattice_angstrom": [[11.424, 0.0, 0.0], [-5.712, 9.894, 0.0], [0.0, 0.0, 27.163]], "sites_fractional": [["W", 0.1465, 0.6449, 0.063], ["Se", 0.8147, 0.3133, 0.0012], ["Se", 0.8142, 0.3115, 0.1238], ["W", 0.3149, 0.9802, 0.0628], ["Se", 0.9789, 0.6453, 0.0028], ["Se", 0.9807, 0.6456, 0.1245], ["W", 0.1473, 0.1456, 0.0628], ["Se", 0.8155, 0.8128, 0.0011], ["Se", 0.8128, 0.8124, 0.1237], ["W", 0.3137, 0.4787, 0.0617], ["Se", 0.981, 0.1457, 0.0013], ["Se", 0.9806, 0.1456, 0.1236], ["W", 0.482, 0.8123, 0.0619], ["Se", 0.1465, 0.4796, 0.0011], ["Se", 0.1482, 0.4787, 0.1236], ["W", 0.4819, 0.3124, 0.0625], ["Se", 0.1472, 0.9784, 0.0019], ["Se", 0.148, 0.9799, 0.1242], ["W", 0.6479, 0.6453, 0.0618], ["Se", 0.3145, 0.3117, 0.0016], ["Se", 0.3145, 0.3131, 0.1235], ["W", 0.8141, 0.9791, 0.0622], ["Se", 0.4811, 0.6454, 0.0003], ["Se", 0.4806, 0.644, 0.1222], ["W", 0.6481, 0.1459, 0.0623], ["Se", 0.3136, 0.8126, 0.0018], ["Se", 0.3151, 0.8123, 0.1234], ["W", 0.8134, 0.4782, 0.0632], ["Se", 0.4812, 0.1456, 0.0012], ["Se", 0.4819, 0.1464, 0.1238], ["W", 0.9803, 0.8125, 0.0633], ["Se", 0.6487, 0.4785, 0.001], ["Se", 0.647, 0.4796, 0.124], ["W", 0.9807, 0.3124, 0.0624], ["Se", 0.6483, 0.9795, 0.0007], ["Se", 0.6476, 0.9787, 0.1233], ["O", 0.9705, 0.5068, 0.5736], ["Si", 0.6679, 0.3148, 0.4957], ["O", 0.9638, 0.7402, 0.7155], ["O", 0.0015, 0.1337, 0.8053], ["O", 0.5857, 0.6146, 0.6328], ["O", 0.2271, 0.9027, 0.2809], ["Si", 0.5317, 0.6348, 0.4929], ["O", 0.0133, 0.5437, 0.7212], ["Hf", 0.2213, 0.8949, 0.5971], ["O", 0.7741, 0.3864, 0.7662], ["Hf", 0.6017, 0.9383, 0.3232], ["Si", 0.1907, 0.3366, 0.6753], ["O", 0.633, 0.2463, 0.6861], ["O", 0.1347, 0.4199, 0.6464], ["Si", 0.9223, 0.464, 0.2843], ["O", 0.7256, 0.873, 0.2985], ["O", 0.6565, 0.7566, 0.4635], ["O", 0.1625, 0.1796, 0.8949], ["O", 0.3824, 0.0298, 0.7736], ["O", 0.3632, 0.647, 0.6164], ["Hf", 0.5365, 0.5478, 0.7072], ["O", 0.8585, 0.8758, 0.399], ["O", 0.7758, 0.1355, 0.346], ["O", 0.6458, 0.9179, 0.3964], ["Hf", 0.5695, 0.2098, 0.6177], ["Si", 0.6996, 0.8078, 0.4075], ["Si", 0.4195, 0.349, 0.4691], ["O", 0.616, 0.8495, 0.606], ["O", 0.4741, 0.5063, 0.4564], ["O", 0.3525, 0.4172, 0.687], ["O", 0.5156, 0.9281, 0.5319], ["O", 0.6516, 0.0955, 0.6056], ["O", 0.2283, 0.8114, 0.8237], ["Si", 0.9055, 0.6408, 0.321], ["O", 0.1238, 0.7066, 0.6426], ["Si", 0.8891, 0.9791, 0.8174], ["O", 0.7311, 0.7462, 0.7332], ["O", 0.8742, 0.0813, 0.4578], ["O", 0.5031, 0.7793, 0.2183], ["O", 0.911, 0.3257, 0.4214], ["O", 0.3902, 0.412, 0.8745], ["O", 0.5673, 0.6215, 0.2696], ["O", 0.2943, 0.3046, 0.5077], ["Si", 0.9375, 0.4645, 0.7715], ["Hf", 0.8748, 0.2043, 0.2824], ["O", 0.4993, 0.2874, 0.7568], ["Hf", 0.3783, 0.5572, 0.838], ["O", 0.4465, 0.7339, 0.3137], ["Si", 0.6476, 0.3489, 0.7291], ["Si", 0.121, 0.0559, 0.6806], ["O", 0.0674, 0.5668, 0.4721], ["O", 0.1364, 0.5391, 0.3932], ["Hf", 0.163, 0.5596, 0.5974], ["Si", 0.0667, 0.282, 0.7828], ["O", 0.2613, 0.7553, 0.5559], ["Hf", 0.5892, 0.7989, 0.7669], ["O", 0.7485, 0.9552, 0.7945], ["Si", 0.4517, 0.6633, 0.2611], ["O", 0.778, 0.0196, 0.5448], ["O", 0.4566, 0.9853, 0.3291], ["O", 0.7726, 0.5677, 0.5813], ["O", 0.134, 0.356, 0.4556], ["O", 0.2408, 0.7387, 0.3481], ["Si", 0.266, 0.2732, 0.8518], ["O", 0.8369, 0.3403, 0.2473], ["O", 0.2351, 0.9358, 0.381], ["O", 0.2319, 0.5947, 0.8492], ["Si", 0.3532, 0.1518, 0.7655], ["O", 0.5226, 0.7305, 0.6943], ["Si", 0.0771, 0.699, 0.7002], ["O", 0.038, 0.1888, 0.5329], ["O", 0.553, 0.7387, 0.8466], ["Si", 0.9072, 0.0521, 0.5131], ["O", 0.9963, 0.5747, 0.8161], ["O", 0.9409, 0.9301, 0.5155], ["O", 0.8127, 0.6972, 0.3001], ["Si", 0.3784, 0.7933, 0.5135], ["O", 0.1292, 0.9508, 0.6443], ["O", 0.5339, 0.3705, 0.6049], ["Si", 0.6851, 0.7187, 0.3092], ["O", 0.1137, 0.2941, 0.728], ["O", 0.3655, 0.2731, 0.4172], ["O", 0.4411, 0.8375, 0.7735], ["O", 0.1023, 0.1005, 0.3528], ["O", 0.4211, 0.6779, 0.5058], ["O", 0.2969, 0.5461, 0.2569], ["O", 0.6813, 0.0628, 0.2575], ["O", 0.7039, 0.3134, 0.5562], ["O", 0.5272, 0.3143, 0.4927], ["Si", 0.08, 0.9454, 0.4925], ["O", 0.996, 0.6283, 0.2734], ["Si", 0.2946, 0.8969, 0.3332], ["O", 0.9319, 0.8754, 0.793], ["O", 0.9979, 0.1505, 0.2581], ["Hf", 0.7655, 0.1374, 0.4218], ["Si", 0.8968, 0.8279, 0.7351], ["O", 0.97, 0.9722, 0.7054], ["Si", 0.6138, 0.5261, 0.5891], ["O", 0.2069, 0.3557, 0.8174], ["Si", 0.1658, 0.3271, 0.5146], ["O", 0.8759, 0.9599, 0.8769], ["O", 0.668, 0.4874, 0.7062], ["O", 0.9936, 0.7268, 0.3667], ["Hf", 0.1927, 0.2508, 0.3982], ["O", 0.5738, 0.5843, 0.5417], ["O", 0.1208, 0.0623, 0.4489], ["O", 0.1449, 0.1892, 0.6508], ["O", 0.2977, 0.1807, 0.8169], ["O", 0.9764, 0.3518, 0.7888], ["Hf", 0.2308, 0.552, 0.3269], ["O", 0.3224, 0.8131, 0.4612], ["Si", 0.0548, 0.4442, 0.4395], ["Si", 0.8319, 0.482, 0.5529], ["O", 0.0562, 0.8211, 0.4557], ["Si", 0.6381, 0.976, 0.5722], ["O", 0.2181, 0.7995, 0.728], ["O", 0.2509, 0.4069, 0.3553], ["O", 0.6604, 0.1937, 0.4641], ["O", 0.1878, 0.4532, 0.545], ["O", 0.472, 0.5835, 0.7742], ["O", 0.0886, 0.6765, 0.9017], ["O", 0.0289, 0.4167, 0.3037], ["O", 0.7984, 0.4692, 0.4927], ["Hf", 0.049, 0.9294, 0.3893], ["O", 0.2401, 0.1114, 0.7234], ["Hf", 0.1558, 0.7263, 0.4222], ["O", 0.393, 0.0482, 0.613], ["Si", 0.5131, 0.7159, 0.6343], ["O", 0.6328, 0.6856, 0.3665], ["O", 0.1801, 0.9597, 0.5359], ["Si", 0.1353, 0.6622, 0.8467], ["Si", 0.3183, 0.8685, 0.774], ["O", 0.8294, 0.4759, 0.3286], ["H", 0.0449, 0.1149, 0.2769], ["H", 0.6329, 0.1071, 0.2465], ["H", 0.4331, 0.7925, 0.2043], ["H", 0.1539, 0.8161, 0.2701], ["H", 0.96, 0.0169, 0.8939], ["H", 0.5988, 0.8107, 0.8699], ["H", 0.1609, 0.7367, 0.9231], ["H", 0.1895, 0.2188, 0.9274]]}, "structure_after_r2scan": {"lattice_angstrom": [[11.424, 0.0, 0.0], [-5.712, 9.894, 0.0], [0.0, 0.0, 27.163]], "sites_fractional": [["W", 0.103, 0.6101, 0.067], ["Se", 0.7716, 0.2791, 0.0046], ["Se", 0.77, 0.2766, 0.1275], ["W", 0.2708, 0.9457, 0.067], ["Se", 0.9368, 0.6111, 0.0055], ["Se", 0.9368, 0.6105, 0.1287], ["W", 0.1034, 0.1103, 0.067], ["Se", 0.7716, 0.7774, 0.0049], ["Se", 0.7699, 0.778, 0.128], ["W", 0.2698, 0.445, 0.0665], ["Se", 0.9384, 0.1115, 0.0048], ["Se", 0.9365, 0.1108, 0.128], ["W", 0.4391, 0.7781, 0.0662], ["Se", 0.1037, 0.4452, 0.0048], ["Se", 0.1034, 0.4437, 0.1285], ["W", 0.4386, 0.2782, 0.0667], ["Se", 0.1037, 0.9439, 0.0054], ["Se", 0.1039, 0.9444, 0.1287], ["W", 0.6043, 0.6106, 0.0662], ["Se", 0.2709, 0.278, 0.0063], ["Se", 0.2709, 0.2783, 0.1281], ["W", 0.7713, 0.9447, 0.0659], ["Se", 0.4374, 0.6108, 0.0046], ["Se", 0.4374, 0.6099, 0.1273], ["W", 0.604, 0.1115, 0.0654], ["Se", 0.2708, 0.7783, 0.0061], ["Se", 0.2718, 0.778, 0.128], ["W", 0.7707, 0.4447, 0.0667], ["Se", 0.4362, 0.1112, 0.0047], ["Se", 0.4389, 0.1118, 0.1281], ["W", 0.9375, 0.7776, 0.067], ["Se", 0.6046, 0.4442, 0.0049], ["Se", 0.6044, 0.4449, 0.1283], ["W", 0.9378, 0.278, 0.0663], ["Se", 0.6047, 0.9444, 0.0042], ["Se", 0.606, 0.9472, 0.1267], ["O", 0.9816, 0.5162, 0.5725], ["Si", 0.6807, 0.3259, 0.4941], ["O", 0.9704, 0.7458, 0.7137], ["O", 0.0096, 0.1388, 0.8019], ["O", 0.5968, 0.6238, 0.6319], ["O", 0.24, 0.9166, 0.2808], ["Si", 0.5449, 0.6455, 0.4916], ["O", 0.0216, 0.5503, 0.7201], ["Hf", 0.2312, 0.9029, 0.5966], ["O", 0.7817, 0.3945, 0.7649], ["Hf", 0.6172, 0.9488, 0.3203], ["Si", 0.2015, 0.3459, 0.6744], ["O", 0.6397, 0.2524, 0.6847], ["O", 0.1449, 0.4292, 0.6454], ["Si", 0.9398, 0.4777, 0.2824], ["O", 0.7392, 0.8814, 0.2964], ["O", 0.6692, 0.7672, 0.462], ["O", 0.1666, 0.1805, 0.8937], ["O", 0.3893, 0.0377, 0.7736], ["O", 0.3745, 0.6557, 0.615], ["Hf", 0.5456, 0.5547, 0.7066], ["O", 0.8737, 0.8875, 0.3984], ["O", 0.7921, 0.1458, 0.3436], ["O", 0.6612, 0.9284, 0.3939], ["Hf", 0.5793, 0.2181, 0.6161], ["Si", 0.7143, 0.8184, 0.4059], ["Si", 0.4321, 0.3591, 0.4674], ["O", 0.6263, 0.8599, 0.6059], ["O", 0.4864, 0.5166, 0.4552], ["O", 0.3642, 0.4251, 0.6836], ["O", 0.5284, 0.9384, 0.531], ["O", 0.6646, 0.107, 0.6042], ["O", 0.2348, 0.8187, 0.8241], ["Si", 0.9218, 0.6528, 0.3195], ["O", 0.135, 0.7148, 0.6421], ["Si", 0.8955, 0.9856, 0.815], ["O", 0.7369, 0.75, 0.7322], ["O", 0.8865, 0.0929, 0.4566], ["O", 0.5122, 0.7904, 0.2205], ["O", 0.9254, 0.3356, 0.4184], ["O", 0.3968, 0.4175, 0.8747], ["O", 0.5812, 0.6296, 0.2687], ["O", 0.3061, 0.3146, 0.5059], ["Si", 0.9454, 0.471, 0.7705], ["Hf", 0.8911, 0.2182, 0.2804], ["O", 0.5066, 0.2953, 0.7551], ["Hf", 0.3867, 0.5627, 0.838], ["O", 0.4611, 0.7404, 0.3146], ["Si", 0.6553, 0.356, 0.7275], ["Si", 0.1282, 0.0629, 0.68], ["O", 0.0772, 0.5761, 0.471], ["O", 0.1528, 0.5513, 0.393], ["Hf", 0.1745, 0.5691, 0.5967], ["Si", 0.0758, 0.2899, 0.7822], ["O", 0.2737, 0.7648, 0.555], ["Hf", 0.5939, 0.8045, 0.7662], ["O", 0.7551, 0.9611, 0.7916], ["Si", 0.4643, 0.6701, 0.2614], ["O", 0.7898, 0.0278, 0.5439], ["O", 0.471, 0.9934, 0.3277], ["O", 0.7847, 0.5776, 0.5808], ["O", 0.1448, 0.3658, 0.455], ["O", 0.2539, 0.7492, 0.347], ["Si", 0.272, 0.279, 0.8524], ["O", 0.8563, 0.3558, 0.2448], ["O", 0.2502, 0.9472, 0.3804], ["O", 0.2419, 0.6032, 0.848], ["Si", 0.3604, 0.1599, 0.7649], ["O", 0.53, 0.7372, 0.6936], ["Si", 0.0853, 0.7059, 0.6996], ["O", 0.0499, 0.1986, 0.532], ["O", 0.5612, 0.7441, 0.8457], ["Si", 0.919, 0.0622, 0.5119], ["O", 0.0056, 0.5807, 0.815], ["O", 0.9523, 0.9399, 0.5139], ["O", 0.8294, 0.709, 0.2981], ["Si", 0.3911, 0.8033, 0.5126], ["O", 0.1401, 0.9598, 0.6435], ["O", 0.5452, 0.3799, 0.603], ["Si", 0.7002, 0.7278, 0.3075], ["O", 0.1331, 0.3116, 0.7285], ["O", 0.3789, 0.2831, 0.4155], ["O", 0.4473, 0.8448, 0.7731], ["O", 0.1147, 0.1115, 0.3524], ["O", 0.4337, 0.6877, 0.5049], ["O", 0.31, 0.5525, 0.257], ["O", 0.6994, 0.0747, 0.2552], ["O", 0.7154, 0.323, 0.5546], ["O", 0.5395, 0.3243, 0.4914], ["Si", 0.0919, 0.955, 0.4916], ["O", 0.0141, 0.6422, 0.2723], ["Si", 0.3089, 0.9079, 0.3324], ["O", 0.938, 0.8806, 0.7914], ["O", 0.0193, 0.1686, 0.2588], ["Hf", 0.7788, 0.1479, 0.4195], ["Si", 0.9027, 0.8329, 0.7336], ["O", 0.9763, 0.9775, 0.7038], ["Si", 0.6257, 0.5364, 0.5881], ["O", 0.2111, 0.3617, 0.819], ["Si", 0.1777, 0.3372, 0.5136], ["O", 0.8771, 0.9661, 0.8743], ["O", 0.677, 0.4942, 0.7039], ["O", 0.009, 0.7385, 0.3656], ["Hf", 0.2047, 0.2602, 0.3983], ["O", 0.5878, 0.5959, 0.5405], ["O", 0.1346, 0.0731, 0.4484], ["O", 0.1506, 0.1966, 0.6508], ["O", 0.3063, 0.1912, 0.8158], ["O", 0.9815, 0.3557, 0.7869], ["Hf", 0.2462, 0.5625, 0.3268], ["O", 0.3353, 0.8231, 0.4603], ["Si", 0.067, 0.4545, 0.4382], ["Si", 0.8429, 0.4917, 0.5519], ["O", 0.0695, 0.8318, 0.4546], ["Si", 0.6504, 0.986, 0.5715], ["O", 0.2246, 0.8072, 0.7281], ["O", 0.2633, 0.4167, 0.3559], ["O", 0.6759, 0.2062, 0.4622], ["O", 0.1997, 0.4629, 0.5442], ["O", 0.4763, 0.5876, 0.7732], ["O", 0.0918, 0.6772, 0.9016], ["O", 0.044, 0.4291, 0.3033], ["O", 0.8099, 0.4809, 0.4916], ["Hf", 0.0637, 0.9402, 0.3882], ["O", 0.247, 0.1187, 0.7228], ["Hf", 0.169, 0.7365, 0.421], ["O", 0.404, 0.0558, 0.6112], ["Si", 0.524, 0.7246, 0.6336], ["O", 0.65, 0.6957, 0.3652], ["O", 0.19, 0.968, 0.5356], ["Si", 0.1429, 0.6684, 0.8469], ["Si", 0.3243, 0.8759, 0.7744], ["O", 0.8461, 0.4882, 0.327], ["H", 0.0674, 0.1346, 0.2779], ["H", 0.6474, 0.1095, 0.2395], ["H", 0.439, 0.7962, 0.2053], ["H", 0.1701, 0.8309, 0.2681], ["H", 0.96, 0.0159, 0.8927], ["H", 0.6144, 0.8136, 0.8693], ["H", 0.161, 0.7363, 0.9243], ["H", 0.1899, 0.214, 0.9272]]}, "definitions": "The barrier for holes is the channel's valence edge less the insulator's, and that for electrons is the insulator's conduction edge less the channel's. By our own rule, the glass's valence edge passes over one filled level for every 20 anions, which in oxides usually puts it 0.2 to 0.7 eV under the highest, and with nitrogen can put it further. Its conduction edge passes over up to as many empty levels that are spread over fewer than ten atoms.", "run_times": ["r²SCAN and HSE06 on the channel in our DFT code, 2 runs (3 to 12 atoms): 24 to 45 s each on 16 vCPUs (AMD EPYC, Intel Xeon).", "melt, quench and vibrations of the glass with PET-MAD, 6 runs (111 atoms): 2,100 to 2,562 s each on 4 vCPUs (AMD EPYC).", "r²SCAN relaxation of the glass in our DFT code, 6 runs (111 atoms): 136 to 384 s each on 16 vCPUs (AMD EPYC, Intel Xeon).", "levels of the glass in our DFT code, once with HSE06 and twice with dielectric-dependent PBE0, 6 runs (111 atoms): 381 to 595 s each on 16 vCPUs (AMD EPYC, Intel Xeon).", "melt and quench of the film with PET-MAD, 16 runs (141 atoms): 845 to 2,476 s each on 4 vCPUs (AMD EPYC, Intel Xeon).", "relaxation of the sheet on the film with PET-MAD and D3, 16 runs (177 atoms): 141 to 790 s each on 4 vCPUs (AMD EPYC, Intel Xeon).", "r²SCAN+rVV10 relaxation of the stack in our DFT code, 16 runs (177 atoms): 93 to 211 s each on 16 vCPUs (AMD EPYC)."]}